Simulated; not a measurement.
{"formula": "Na3Cr3TiO8", "space_group": "R-3m", "property": "altermagnetism and spin splitting", "method": {"name": "r²SCAN+U (U = 1 eV on Cr and 1.4 eV on Ti)", "program": "dft", "known_error": "Its classing of a given order agreed with a second analysis for all 137 antiferromagnets in our tests, so it is as sure as the calculated order and structure."}, "notes": ["These values belong to the calculated collinear order, which may well not be the real one, and another order would have others.", "The remaining notes are on the crystal's structure and ground state.", "In our tests on oxides, the gap in r²SCAN with a U missed measured ones by 0.5 eV on average, and was about as often too wide as too narrow.", "r²SCAN+U can choose the wrong magnetic order, or give one to a crystal that really has none."], "caution": "The crystal's structure or ground state is in some doubt; see the notes after the results.", "values": {"is_altermagnet": false, "largest_spin_moment_within_a_sphere_μB": 2.45}, "structure": {"cell": {"a": 5.914, "c": 16.247}, "sites": [["Na", "9d", 0.5, 0, 0.5], ["Cr", "9e", 0.5, 0, 0], ["Ti", "3a", 0, 0, 0], ["O", "6c", 0, 0, 0.2682], ["O", "18h", 0.1629, 0.8371, 0.0639]], "relaxed_in": "r²SCAN+U (U = 1 eV on Cr and 1.4 eV on Ti)", "starting_structure": "a calculated one, made by putting other elements into a structure from the Materials Project or the Crystallography Open Database and relaxing it with the learned potential PET-OMat"}, "ground_state": {"method": "r²SCAN+U", "program": "dft", "energy_above_hull_meV_per_atom": 12, "magnetic_order": "antiferromagnetic"}, "notes_on_the_results": {"notes": ["In the calculated order, spins are opposed in 2/3 of the Cr–Cr pairs at 2.96 Å. The real crystal's pattern can be another.", "It isn't an altermagnet, since a translation takes one spin's atoms to the other's, which makes the two spins' bands the same at every k-point. None of the orders that were searched is one.", "The remaining notes are on the crystal's structure and ground state.", "In its magnetic order, a distortion shifts atoms by up to 0.02 Å, which is averaged out in the structure that is given."]}}